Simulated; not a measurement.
{"formula": "La6BiAs5", "space_group": "C2/m", "property": "electric field gradients and quadrupole couplings", "method": {"name": "r²SCAN+rVV10", "program": "dft", "known_error": "In our tests on 74 crystals, 83 quadrupole couplings of various elements lay typically 10% from the measured ones, and within 25% four times in five, though small ones can be far off."}, "notes": ["The gradients are for atoms at rest. Vzz is the tensor's principal value of largest size. A coupling is the size of eQVzz/h, for the isotope's tabulated quadrupole moment Q (Stone, IAEA, INDC(NDS)-0833, 2021, and for Bi arXiv:2503.19488). A site's number counts its element's sites in the structure's order. The gradients are calculated with harder PAW data than usual, which can change the gradients at elements other than Bi by about a tenth.", "Spin–orbit coupling is left out, which can move the gradients at and beside Bi. In our tests it moved some heavy elements' by next to nothing, and Bi's in Bi₂Se₃ by over half."], "caution": "Some of these results are doubtful; see the notes after them.", "structure": {"cell": {"a": 7.661, "b": 13.265, "c": 7.652, "beta": 109.53}, "sites": [["La", "4i", 0.2593, 0, 0.7435], ["La", "8j", 0.2421, 0.3274, 0.7446], ["Bi", "2a", 0, 0, 0], ["As", "2d", 0, 0.5, 0.5], ["As", "4g", 0, 0.3332, 0], ["As", "4h", 0, 0.1644, 0.5]], "relaxed_in": "r²SCAN+rVV10", "starting_structure": "a calculated one from the Alexandria database"}, "values": {"sites": {"La1": {"Vzz_1e21_V_per_m2": -0.84, "asymmetry": 0.12, "isotope": "139La", "quadrupole_coupling_size_MHz": 4.2, "highest_NQR_line_MHz": 0.898}, "La2": {"Vzz_1e21_V_per_m2": -0.94, "asymmetry": 0.15, "isotope": "139La", "quadrupole_coupling_size_MHz": 4.69, "highest_NQR_line_MHz": 1.0}, "Bi": {"Vzz_1e21_V_per_m2": 0.88, "asymmetry": 0.42, "Vzz_axis": "at 20° to its shortest bond (to La)", "isotope": "209Bi", "quadrupole_coupling_size_MHz": 9.0, "highest_NQR_line_MHz": 1.48}, "As1": {"Vzz_1e21_V_per_m2": -2.16, "asymmetry": 0.23, "isotope": "75As", "quadrupole_coupling_size_MHz": 16.2, "highest_NQR_line_MHz": 8.18}, "As2": {"Vzz_1e21_V_per_m2": 0.29, "asymmetry": 0.26, "isotope": "75As", "quadrupole_coupling_size_MHz": 2.22, "highest_NQR_line_MHz": 1.12}, "As3": {"Vzz_1e21_V_per_m2": 1.31, "asymmetry": 0.06, "isotope": "75As", "quadrupole_coupling_size_MHz": 9.86, "highest_NQR_line_MHz": 4.93}}}, "ground_state": {"method": "r²SCAN+rVV10", "program": "dft", "energy_above_hull_meV_per_atom": 22, "magnetic_order": "none"}, "notes_on_the_results": {"notes": ["At Bi, a coarser mesh of k-points changes the gradient by 11%.", "By Löwdin's projections, Bi's p orbital along the axis of Vzz holds 1.27 electrons, and the two across it 1.27 each on average. These counts move charge from anions to cations, so they compare only between sites with like neighbours, and to about 0.03 electron. In our tests an imbalance of under 0.2 electron followed the gradient poorly.", "At La1, La2, As1, As2 and As3, a coarser mesh of k-points may change the gradient by up to a quarter, or by 0.04 × 10²¹ V/m² where it is small.", "The remaining notes are on the crystal's structure and ground state.", "The ground state's bands, in r²SCAN+rVV10, touch or overlap only slightly, and that functional can close a real gap.", "Spin–orbit coupling takes the ground state's density of states at the Fermi level from 0.04 to 0.07 per eV per atom."]}, "run_times": {"this_property": ["r²SCAN+rVV10 single point with electric field gradients, 2 runs (12 atoms, 800 eV cutoff): 49 s (294 k-points) and 90 s (525 k-points) on 16 vCPUs (AMD EPYC).", "r²SCAN+rVV10 single point (12 atoms, 294 k-points): 33 s on 16 vCPUs (AMD EPYC).", "Together these used 46 vCPU-minutes."]}}